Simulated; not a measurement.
{"formula": "Y12Co6Ni", "space_group": "Im-3", "property": "magnetocrystalline anisotropy and orbital moments", "method": {"name": "r²SCAN with spin–orbit coupling, by second variation with a local stand-in for r²SCAN's exchange–correlation kernel in the spins' response", "program": "dft", "known_error": "We haven't tested its orbital moments against measurements."}, "notes": ["Orbital moments are means over a site's atoms, within atomic spheres, in second variation, and positive where parallel to the atom's spin.", "The finest k-mesh has 125 points, with 239 empty bands and a smearing of 0.1 eV.", "The remaining notes are on the crystal's structure and ground state.", "r²SCAN puts the magnetic metals Cr, Fe and Co too low in energy beside many of their compounds, so one that has been made can seem unstable, most of all where that element is among its competing phases.", "r²SCAN can give a metal moments that are too large, or that the real one lacks, and can choose the wrong order."], "values": {"anisotropy_constant_MJ_per_m3": null, "orbital_moments_μB": {"spins along a": {"Y": -0.004, "Co": 0.043, "Ni": 0.034}}}, "structure": {"cell": {"a": 9.629}, "sites": [["Y", "24g", 0, 0.1903, 0.2984], ["Co", "12e", 0.1124, 0, 0.5], ["Ni", "2a", 0, 0, 0]], "relaxed_in": "r²SCAN", "starting_structure": "a calculated one from the Alexandria database"}, "ground_state": {"method": "r²SCAN", "program": "dft", "energy_above_hull_meV_per_atom": 94, "magnetic_order": "ferrimagnetic"}, "notes_on_the_results": {"notes": ["Spin–orbit coupling is added to the collinear state by second variation. In r²SCAN the spin moments within atomic spheres are Y 0.15, Co −0.94, Ni −0.13 μB.", "The crystal and its order are cubic, so to second order in the coupling no direction is favoured. The fourth-order constant that is left isn't calculated. In a metal it is usually some hundredths of a MJ/m³, but can be much more where an atom has a large orbital moment."]}, "run_times": {"this_property": ["r²SCAN single point with force-theorem magnetic anisotropy (19 atoms, 5×5×5 k-mesh, spin-polarised): 5.5 min on 16 vCPUs (Intel Xeon)."]}}